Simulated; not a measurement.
{"material": "amorphous SiO₂/largely crystalline HfO₂ with an oxide layer of 75% Sr and 25% Tc", "family": "dipole layers between amorphous silica and largely crystalline hafnia", "design": {"dopant": "Tc", "codopant": "Sr", "share": 75}, "added_cations_1e14_per_cm2": {"Sr": 5.44, "Tc": 1.81}, "method": "Learned potentials made this structure. NEP89 quenched the two films, and PET-MAD relaxed them, and then, with every mass set to 25 u, melted the middle of the stack at 5000 K, held it at 3200 K for 4.5 ps, cooled it to 1400 K in 9 ps and then to 100 K, and relaxed it. r²SCAN at 500 eV (PAW, Γ point, dipole correction) then relaxed it for up to 12 steps, towards 0.12 eV/Å. Atoms tagged 0 stayed where the potentials put them, and those tagged 2 moved as one body. The undoped stacks' and crystalline oxides' values were calculated beforehand in the DFT code, with the same PAW files. A threshold shift is the vacuum step of a blank, which is the same stack with a layer of HfO₂, less this stack's. In trials with Tc alone, no chain of bonds joined the silica to the hafnia in 8 of 11 cells. The shift of such a cell is that of two separate faces with the oxide between them, and not of a bonded gate stack.", "check_against_measurements": "This method missed its check: for six elements, differences between mean shifts were 0.32 V off, where 0.25 was allowed and predicting no change gives 0.44. That supports a large change's direction, and not its size. The other quantities are unchecked. Measured with Sr alone, in other stacks: the most negative of five caps of unknown dose (Kirsch et al., Applied Physics Letters, 2008), whose shifts were 0.25 to 0.6 V in size (Sivasubramani et al., VLSI Symposium 2007). No measured shift was compared for Tc.", "limits": "There is no silicon channel, gate metal or fixed charge, and the layer was put at the interface by hand. The potentials have no explicit long-range electrostatics. PET-MAD's energies favour large dipoles more than r²SCAN's do, so it probably exaggerates differences between layers. The slab's free faces can set its gap. The melt's height is fixed by an assumed volume for each oxide, which the added thickness mostly repeats.", "note": "This is one small glass. Its step scatters from glass to glass by 0.6 to 1.2 V, depending on the layer, so only the mean of many is a prediction. A state's shares are as the DFT code divides it among the atoms, and another division would give other shares.", "zero_of_the_shifts": "The blank only adds HfO₂ to HfO₂, which should shift nothing, yet its vacuum step lies 0.26 ± 0.05 V from that of the stack with no layer, for an unknown cause. So the zero of these shifts is unsure by about that much, and those from the blank were mostly more negative than the measured ones.", "threshold_shift_of_all_cells_V": {"mean": -0.883, "standard_error": 0.09, "cells": 110, "mean_from_the_stack_with_no_layer": -0.602}, "r2SCAN": {"vacuum_step_hafnia_less_silica_eV": -0.993, "slab_gap_eV": 1.243, "highest_filled_state_shares": {"Si": 0.0, "O": 0.94, "Hf": 0.05, "Sr": 0.0, "Tc": 0.0}, "lowest_empty_state_shares": {"Si": 0.0, "O": 0.46, "Hf": 0.01, "Sr": 0.02, "Tc": 0.51}, "threshold_shift_V": -0.411, "largest_force_left_eV_per_angstrom": 0.11, "dopants": {"Sr": {"effective_coordination_number": 5.95, "oxygen_bond_angstrom": 2.58, "share_of_its_oxygens_on_Si": 0.31, "share_of_its_oxygens_on_Hf": 0.52}, "Tc": {"effective_coordination_number": 4.57, "oxygen_bond_angstrom": 1.781, "share_of_its_oxygens_on_Si": 0.0, "share_of_its_oxygens_on_Hf": 0.4}}, "Si_O_Si_bridges": 46, "oxygens_on_one_Si": 4, "O_O_bonds": 0}, "structure_from_the_learned_potentials": {"cell_angstrom": [10.5, 10.5, 30.0], "elements": "Si O Si O O Si Si O Si O O O O Si O Si O O O O Si O Si O O Si Si Si O O O O Si O O Si O O O Si O O O Si O Si O O O O O O O Si Si O O O O O O O Si Si Si O Si O O Si O O O Hf O O O Hf Hf O Hf O O O O O O O O O O Hf O O O Hf O O O Hf O O O O O Hf O O O Hf O Hf O Hf Hf O Hf O O O O O Hf Hf O Hf Hf O O O Hf O Hf Hf O O Hf O O O Hf O Hf Hf O O O O Sr O O Sr Sr Sr O Tc O Sr O O O Sr O Tc O", "tags": "000011000110111111111010000111101010110101001101010011001110000000001100122111212212122122211111112122112221221221221211122211112212211221222111111111111111111111111", "positions_angstrom": [[4.75, 7.036, 8.697], [2.42, 5.132, 5.951], [0.911, 1.338, 6.216], [9.968, 1.146, 5.447], [7.257, 8.848, 10.674], [8.516, 5.011, 9.628], [4.015, 5.354, 6.328], [6.361, 6.863, 8.907], [9.177, 10.267, 5.88], [10.433, 8.28, 10.075], [1.472, 5.974, 18.89], [8.077, 5.046, 8.049], [0.393, 2.18, 12.048], [4.502, 0.524, 11.157], [7.437, 4.211, 10.564], [7.103, 7.246, 10.355], [1.77, 4.1, 10.743], [6.436, 6.388, 11.603], [7.166, 0.903, 9.689], [2.267, 8.723, 9.289], [1.124, 4.634, 9.366], [4.184, 5.686, 7.937], [3.052, 8.376, 10.648], [8.884, 2.545, 8.161], [4.571, 6.675, 5.54], [6.017, 2.934, 6.303], [1.333, 4.062, 6.544], [7.311, 10.463, 11.021], [1.953, 7.8, 11.711], [4.64, 2.429, 14.188], [4.588, 0.881, 9.582], [9.097, 10.41, 7.52], [10.14, 0.825, 11.521], [2.568, 8.235, 5.56], [5.954, 0.321, 11.858], [8.727, 3.839, 7.188], [0.571, 10.057, 11.964], [3.7, 9.652, 11.366], [7.56, 3.459, 6.099], [6.572, 4.74, 11.886], [10.188, 4.301, 6.551], [5.063, 4.031, 11.965], [1.618, 2.688, 5.71], [0.97, 7.788, 8.912], [1.317, 6.225, 9.099], [0.373, 8.428, 11.657], [4.386, 8.223, 7.636], [8.576, 0.457, 11.926], [6.209, 0.022, 7.555], [9.994, 0.841, 9.927], [0.701, 8.116, 7.378], [10.209, 9.089, 5.359], [10.028, 4.413, 9.647], [1.142, 3.666, 12.207], [6.171, 10.5, 5.925], [0.667, 1.459, 7.815], [8.55, 6.542, 10.156], [2.56, 3.561, 13.098], [4.161, 7.29, 10.192], [5.818, 1.536, 5.464], [7.659, 10.104, 5.35], [1.819, 3.884, 8.066], [4.148, 8.184, 6.014], [5.887, 1.155, 8.665], [1.2, 8.951, 6.074], [4.926, 4.071, 5.911], [9.696, 1.158, 8.406], [5.078, 9.391, 5.424], [5.696, 9.116, 15.41], [4.099, 3.018, 12.812], [1.77, 10.483, 6.085], [5.759, 2.565, 7.874], [1.457, 7.736, 20.961], [4.305, 2.498, 24.226], [0.305, 9.502, 22.638], [6.865, 4.271, 21.015], [1.696, 2.797, 18.997], [5.384, 9.801, 20.519], [6.971, 7.748, 23.123], [4.448, 3.972, 20.313], [4.307, 5.997, 24.225], [3.162, 0.749, 24.648], [6.905, 0.756, 21.007], [5.604, 7.747, 24.596], [9.465, 6.61, 18.646], [0.307, 6.0, 22.637], [5.555, 9.501, 22.639], [8.123, 8.133, 17.187], [0.352, 4.248, 24.592], [8.081, 2.498, 22.834], [8.083, 5.999, 22.832], [2.786, 4.444, 19.286], [6.469, 7.748, 20.904], [9.458, 2.979, 16.109], [3.623, 9.177, 19.932], [5.608, 5.803, 20.559], [1.056, 0.65, 20.833], [9.449, 1.843, 19.156], [8.411, 4.249, 24.645], [0.036, 6.034, 20.428], [5.552, 2.5, 22.639], [3.163, 7.749, 24.647], [0.159, 7.022, 15.693], [3.884, 4.594, 17.587], [0.302, 2.497, 22.635], [9.556, 2.497, 24.222], [3.16, 4.249, 24.65], [10.241, 10.089, 16.584], [5.602, 4.247, 24.595], [9.559, 9.498, 24.226], [3.347, 9.959, 16.525], [9.556, 5.997, 24.223], [0.355, 0.75, 24.595], [0.282, 2.634, 20.418], [1.72, 4.249, 23.122], [2.833, 9.499, 22.835], [2.684, 7.69, 19.109], [5.555, 5.998, 22.638], [1.237, 1.642, 16.329], [6.719, 2.364, 18.712], [1.552, 4.354, 21.039], [8.413, 0.75, 24.65], [4.307, 9.499, 24.224], [6.97, 0.749, 23.124], [6.528, 9.587, 18.906], [0.125, 9.292, 20.529], [7.847, 7.888, 19.218], [9.073, 9.622, 19.285], [2.83, 2.499, 22.837], [2.834, 5.998, 22.836], [5.802, 2.488, 20.471], [5.603, 0.75, 24.597], [1.719, 0.748, 23.12], [5.236, 5.821, 17.01], [4.454, 1.067, 20.113], [8.082, 9.499, 22.842], [1.722, 7.748, 23.121], [3.792, 6.312, 20.003], [8.413, 7.746, 24.649], [0.354, 7.75, 24.594], [6.969, 4.248, 23.121], [9.605, 4.306, 20.27], [7.9, 0.715, 18.602], [10.065, 8.074, 17.189], [4.024, 7.699, 17.498], [0.302, 4.757, 12.987], [4.284, 6.705, 15.336], [8.197, 0.988, 16.664], [2.546, 0.756, 14.309], [3.126, 8.764, 14.304], [9.298, 7.681, 20.855], [8.961, 6.032, 14.061], [2.57, 0.615, 18.607], [6.865, 2.781, 15.047], [10.094, 7.673, 12.781], [4.156, 8.567, 15.742], [3.682, 1.672, 11.922], [1.842, 6.52, 13.982], [1.038, 8.856, 18.637], [6.693, 4.792, 16.286], [7.33, 4.42, 13.243], [8.335, 4.248, 18.19], [6.456, 6.204, 18.731], [10.049, 1.299, 15.972], [10.047, 1.01, 14.304]]}, "structure_after_r2SCAN": {"cell_angstrom": [10.5, 10.5, 30.0], "elements": "Si O Si O O Si Si O Si O O O O Si O Si O O O O Si O Si O O Si Si Si O O O O Si O O Si O O O Si O O O Si O Si O O O O O O O Si Si O O O O O O O Si Si Si O Si O O Si O O O Hf O O O Hf Hf O Hf O O O O O O O O O O Hf O O O Hf O O O Hf O O O O O Hf O O O Hf O Hf O Hf Hf O Hf O O O O O Hf Hf O Hf Hf O O O Hf O Hf Hf O O Hf O O O Hf O Hf Hf O O O O Sr O O Sr Sr Sr O Tc O Sr O O O Sr O Tc O", "tags": "000011000110111111111010000111101010110101001101010011001110000000001100122111212212122122211111112122112221221221221211122211112212211221222111111111111111111111111", "positions_angstrom": [[4.75, 7.036, 8.697], [2.42, 5.132, 5.951], [0.911, 1.338, 6.216], [9.968, 1.146, 5.447], [7.237, 8.837, 10.676], [8.513, 5.008, 9.626], [4.015, 5.354, 6.328], [6.361, 6.863, 8.907], [9.177, 10.267, 5.88], [10.421, 8.286, 10.058], [1.561, 6.236, 18.557], [8.077, 5.046, 8.049], [0.461, 2.139, 11.959], [4.489, 0.522, 11.151], [7.419, 4.198, 10.526], [7.096, 7.235, 10.359], [1.782, 4.115, 10.717], [6.424, 6.363, 11.59], [7.164, 0.9, 9.682], [2.26, 8.734, 9.278], [1.12, 4.641, 9.353], [4.184, 5.686, 7.937], [3.038, 8.376, 10.637], [8.884, 2.545, 8.161], [4.571, 6.675, 5.54], [6.017, 2.934, 6.303], [1.333, 4.062, 6.544], [7.293, 10.452, 11.011], [1.928, 7.783, 11.675], [4.636, 2.526, 14.177], [4.582, 0.881, 9.574], [9.097, 10.41, 7.52], [10.122, 0.803, 11.511], [2.568, 8.235, 5.56], [5.94, 0.318, 11.839], [8.727, 3.839, 7.188], [0.545, 10.035, 11.984], [3.676, 9.654, 11.356], [7.56, 3.459, 6.099], [6.537, 4.705, 11.844], [10.188, 4.301, 6.551], [5.017, 4.028, 11.877], [1.618, 2.688, 5.71], [0.97, 7.788, 8.912], [1.317, 6.228, 9.082], [0.347, 8.401, 11.646], [4.386, 8.223, 7.636], [8.563, 0.437, 11.906], [6.209, 0.022, 7.555], [9.987, 0.805, 9.917], [0.701, 8.116, 7.378], [10.209, 9.089, 5.359], [10.027, 4.413, 9.639], [1.125, 3.66, 12.156], [6.171, 10.5, 5.925], [0.667, 1.459, 7.815], [8.544, 6.534, 10.16], [2.528, 3.553, 13.06], [4.15, 7.294, 10.184], [5.818, 1.536, 5.464], [7.659, 10.104, 5.35], [1.819, 3.884, 8.066], [4.148, 8.184, 6.014], [5.887, 1.155, 8.665], [1.2, 8.951, 6.074], [4.926, 4.071, 5.911], [9.696, 1.158, 8.406], [5.078, 9.391, 5.424], [5.562, 9.431, 14.783], [4.085, 3.036, 12.789], [1.77, 10.483, 6.085], [5.759, 2.565, 7.874], [1.58, 8.012, 20.643], [4.426, 2.776, 23.92], [0.426, 9.78, 22.332], [6.95, 4.542, 20.692], [1.794, 3.078, 18.681], [5.444, 10.053, 20.234], [7.092, 8.026, 22.817], [4.513, 4.249, 20.034], [4.429, 6.275, 23.919], [3.283, 1.027, 24.342], [7.027, 1.043, 20.659], [5.725, 8.024, 24.29], [9.533, 6.838, 18.435], [0.428, 6.278, 22.331], [5.677, 9.778, 22.333], [8.159, 8.272, 16.917], [0.474, 4.526, 24.286], [8.202, 2.776, 22.528], [8.205, 6.276, 22.526], [2.886, 4.726, 18.946], [6.562, 8.014, 20.628], [9.41, 3.138, 16.008], [3.723, 9.436, 19.57], [5.666, 6.072, 20.279], [1.183, 0.919, 20.523], [9.519, 2.106, 18.967], [8.533, 4.526, 24.339], [0.159, 6.305, 20.153], [5.674, 2.777, 22.333], [3.285, 8.027, 24.341], [0.158, 7.013, 15.551], [4.068, 4.852, 17.279], [0.423, 2.775, 22.329], [9.678, 2.775, 23.916], [3.282, 4.527, 24.344], [10.294, 10.158, 16.106], [5.724, 4.525, 24.289], [9.681, 9.775, 23.92], [3.48, 10.178, 16.234], [9.678, 6.275, 23.917], [0.476, 1.027, 24.289], [0.423, 2.91, 20.142], [1.841, 4.526, 22.816], [2.955, 9.777, 22.529], [2.766, 7.952, 18.758], [5.677, 6.276, 22.332], [1.194, 1.768, 16.145], [6.756, 2.645, 18.385], [1.693, 4.639, 20.724], [8.535, 1.028, 24.344], [4.428, 9.776, 23.918], [7.091, 1.026, 22.818], [6.601, 9.828, 18.643], [0.237, 9.555, 20.221], [7.931, 8.142, 18.963], [9.176, 9.864, 18.97], [2.952, 2.777, 22.531], [2.956, 6.275, 22.53], [5.857, 2.779, 20.169], [5.725, 1.028, 24.291], [1.841, 1.026, 22.814], [5.401, 6.12, 16.739], [4.532, 1.328, 19.861], [8.203, 9.777, 22.536], [1.843, 8.026, 22.815], [3.874, 6.586, 19.672], [8.534, 8.023, 24.343], [0.476, 8.028, 24.288], [7.091, 4.526, 22.815], [9.736, 4.57, 20.049], [7.952, 0.976, 18.505], [10.101, 8.248, 16.902], [4.091, 7.936, 17.143], [0.236, 4.709, 12.929], [4.505, 6.966, 15.017], [8.254, 1.039, 16.526], [2.218, 0.8, 14.036], [2.862, 8.823, 14.13], [9.421, 7.972, 20.6], [8.828, 6.0, 14.088], [2.66, 0.886, 18.309], [6.792, 2.874, 15.13], [10.065, 7.62, 12.743], [4.125, 8.777, 15.348], [3.673, 1.663, 11.929], [1.755, 6.451, 13.894], [1.114, 9.109, 18.314], [6.887, 5.138, 16.003], [7.283, 4.347, 13.191], [8.42, 4.532, 18.022], [6.545, 6.467, 18.477], [9.991, 1.459, 15.789], [9.938, 1.315, 14.097]]}, "run_times": ["melt and quench of 2 cells with the learned potential PET-MAD, 64 runs (165 atoms): 2,570 to 5,866 s each on 4 vCPUs (AMD EPYC, Intel Xeon).", "r²SCAN relaxation, 127 runs (165 atoms): 171 to 1,228 s each on 16 vCPUs (AMD EPYC, Intel Xeon).", "HSE06 single point, 4 runs (165 atoms): 699 to 2,235 s each on 16 vCPUs (AMD EPYC, Intel Xeon)."]}